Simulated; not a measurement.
{"fragment": "cyclo[CCCHCHCHCH]", "formula": "C6H4", "face": "Ru(10-11)", "about": "Part of a network of reactions for the thermal atomic layer deposition of Ru on itself. The slab was cut from the crystal at rev-vdW-DF2's lattice (a = 2.711, c = 4.276 Å), and is 6.5 Å thick, with its lowest 50% of atoms held. In rev-vdW-DF2 its surface energy is 10% above that of the lowest face that was tried, (0001). In rev-vdW-DF2's tests of this slab with Cl, CO and an adatom, a finer k-mesh than the energies' moved an energy of adsorption by up to 0.02 eV (1.0%), a wider cell (where the site was the same) by 0.008 eV (0.4%), and more held layers by 0.09 eV (4.8%), where the percentages are of those energies' mean size.", "method": "Plane-wave PAW DFT. rev-vdW-DF2 made the structures and vibrations, from starts that learned potentials proposed, and r²SCAN+rVV10, optB88-vdW and RPBE are single points on those structures. optB88-vdW is close kin to rev-vdW-DF2, so their agreement shows little, and RPBE has no dispersion, so it binds large fragments too weakly. A star marks what is adsorbed. Each fragment is alone in its cell on a clean face, where a film that grows is crowded and rough. Energies are electronic, with no zero-point energy unless they say so. The slab is Ru56, with its lowest 28 atoms held, in a cell of 0.93 nm² by 25 Å, with a dipole correction. Its k-mesh is 2×2 shifted for structures and 3×3 for energies, which are extrapolated from a Gaussian smearing of 0.2 eV. Each energy had a search for lower electronic states. rev-vdW-DF2's also tested for a magnet, and the other methods have spin only where it found one. Free molecules and solids were relaxed in rev-vdW-DF2 too, in cells and meshes of their own, and each method has one cutoff for them and the slab. Atoms count as bonded within 1.22 times the sum of their covalent radii plus 0.1 Å, and hollows of different stacking aren't told apart. Wavenumbers are with the slab held still, so by the reduced mass the stretch of a bond to one of its atoms is too low, by up to about half where that atom is much the lighter.", "search": "The learned potential PET-MAD relaxed 112 starts, which were made by docking it at random sites. It then tried 96 changes to the lowest. Another learned potential relaxed 144 more starts. DFT relaxed 5 of the proposed structures.", "known_errors": ["Against 9 binding energies of H, O and small molecules on Ru, Rh and Ir, derived from measurements, the mean absolute error was 0.33 eV (29% of the mean size) in rev-vdW-DF2, 0.49 (43%) in r²SCAN+rVV10, 0.33 (29%) in optB88-vdW and 0.29 (25%) in RPBE. In rev-vdW-DF2, all of them were too strong. RPBE's error is mostly that of NH₃ and two alkanes, which it binds too weakly or not at all. In rev-vdW-DF2, 7 differences between them of over 0.2 eV (0.61 on average) were 25% off, and 100% had the right sign. So rev-vdW-DF2 missed our pass mark (0.2 eV and 25%, with differences under 50% off and 85% right in sign). Trends between faces are barely tested. No measured case had a halogen, a precursor or a large ligand, or was on Mo or a compound.", "A random 75 early fragments were searched again, about three times as hard and from another seed. In rev-vdW-DF2 that found a state over 0.1 eV lower (3% of a mean formation energy) in 6 of them, by at most 0.8 eV. The larger ones among them had had about 50 to 65 starts on PET-MAD, where later ones have 112."], "first_starts_that_became_something_else_on_PET-MAD": {"cyclo[CCCHCCHCH]* + H*": 7, "cyclo[CCCCHCHCH]* + H*": 1, "CHCCHCHCC* + H*": 1, "[C]1[C][CH]2[CH][C][CH]12* + H*": 1}, "formation_energy_eV": {"reaction": "6 CH4(g) → cyclo[CCCHCHCHCH]* + 10 H2(g)", "rev-vdW-DF2": 4.75, "r²SCAN+rVV10": 5.41, "optB88-vdW": 4.9, "RPBE": 6.99, "range": "2.24 eV, 41% of their mean size (0.66 eV without RPBE)", "signs": "agree"}, "in_rev-vdW-DF2": {"bonded": "C to 2 Ru (×2); C to 1 Ru (×4)", "bonds_to_the_slab_Å": {"C1–Ru(s)": [2.08, 2.15], "C2–Ru(s)": [2.08, 2.15], "C3–Ru(s)": [2.18], "C5–Ru(s)": [2.39], "C7–Ru(s)": [2.38], "C9–Ru(s)": [2.18]}, "own_bonds_Å": {"C1–C2": 1.43, "C2–C3": 1.45, "C3–C5": 1.47, "C5–C7": 1.42, "C1–C9": 1.45, "C7–C9": 1.47}, "bader_charge_e": -0.76, "bader_charges_e": {"C1": -0.27, "C2": -0.27, "C3": -0.11, "C5": -0.11, "C7": -0.11, "C9": -0.11}, "work_function_eV": {"clean": 5.2, "with_it": 4.57}, "d_band_centre_of_the_bonded_atoms_when_clean_eV": -1.38, "largest_move_of_a_slab_atom_Å": 0.15, "wavenumbers_cm-1": "106 200 202 270 335 419 470 488 578 580 657 742 792 800 858 881 940 945 959 1112 1114 1269 1283 1306 1350 1416 3050 3053 3061 3071", "poses_and_their_eV_above_it_on_the_structures_mesh": [["C to 2 Ru (×2); C to 1 Ru (×4)", 0.0], ["C to 2 Ru (×2); C to 1 Ru (×4)", 0.44], ["C to 2 Ru (×2); C to 1 Ru (×2)", 0.57], ["C to 2 Ru (×2); C to 1 Ru (×2)", 0.65]], "structure_Å": "C1 0.00 0.00 1.39; C2 0.00 1.43 1.39; C3 1.14 2.17 1.88; H4 1.04 3.19 2.26; C5 2.38 1.44 2.19; H6 3.18 1.97 2.72; C7 2.38 0.02 2.19; H8 3.18 -0.51 2.72; C9 1.16 -0.73 1.88; H10 1.06 -1.75 2.26; Ru(s) 1.14 -0.68 -0.30; Ru(s) -1.51 -0.66 0.13; Ru(s) 1.14 2.12 -0.30; Ru(s) -1.51 2.10 0.12; Ru(s) 3.39 0.72 0.15"}, "run_times": ["a search for a fragment's poses with the learned potential PET-MAD (66 atoms): 866 s on 16 vCPUs (Intel Xeon).", "relaxations with a learned potential, and not DFT (66 atoms): 21 s on one shared H100.", "rev-vdW-DF2 relaxation of a slab, 6 runs (56 to 66 atoms): 27 to 392 s each on 16 vCPUs (AMD EPYC, Intel Xeon).", "rev-vdW-DF2 single point on a slab, with a search for lower electronic states, 3 runs (56 to 66 atoms): 19 to 386 s each on 16 vCPUs (AMD EPYC).", "r²SCAN+rVV10 single point on a slab, with a search for lower electronic states, 2 runs (56 to 66 atoms): 107 to 122 s each on 16 vCPUs (AMD EPYC).", "optB88-vdW single point on a slab, with a search for lower electronic states, 2 runs (56 to 66 atoms): 42 to 68 s each on 16 vCPUs (AMD EPYC, Intel Xeon).", "RPBE single point on a slab, with a search for lower electronic states, 2 runs (56 to 66 atoms): 29 to 30 s each on 16 vCPUs (AMD EPYC).", "rev-vdW-DF2 force constants of an adsorbate by finite differences in the DFT code, 2 runs (66 atoms): 311 to 362 s each on 16 vCPUs (AMD EPYC)."]}